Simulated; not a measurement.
{"formula": "K2NpGeTe4", "space_group": "P2/m", "property": "band gap", "method": {"name": "HSE06, without phonons or spin–orbit coupling", "program": "dft", "known_error": "We have no test on such magnets, and in our tests on four magnetic dioxides of actinides HSE06 missed the measured gap by 0.3 eV on average."}, "notes": ["Whether the gap is direct is judged in the zone of the magnetic cell, which is twice as large as the crystal's primitive cell and folds its bands.", "Spin–orbit coupling, which is left out, splits a partly filled f shell, and may change this gap markedly.", "The remaining notes are on the crystal's structure and ground state.", "A partly filled 5f shell has several states in r²SCAN, and a calculation can end in one that is up to 0.1 eV per atom above the lowest, with another gap and another ranking of the magnetic orders.", "The ground state's moments on neptunium are the spins alone, without the orbital moments that spin–orbit coupling brings. The real moments on neptunium, and their order, may be quite different, or they may vanish.", "r²SCAN+rVV10 can choose the wrong magnetic order, or give one to a crystal that really has none."], "values": {"band_gap_eV": 0.95, "gap_type": "indirect", "least_direct_gap_eV": 0.99, "band_gap_with_spin_orbit_eV": null}, "structure": {"cell": {"a": 7.748, "b": 4.462, "c": 8.363, "beta": 107.4}, "sites": [["K", "1a", 0, 0, 0], ["K", "1e", 0.5, 0.5, 0], ["Np", "1f", 0, 0.5, 0.5], ["Ge", "1g", 0.5, 0, 0.5], ["Te", "2m", 0.2397, 0, 0.7065], ["Te", "2n", 0.2655, 0.5, 0.2995]], "relaxed_in": "r²SCAN+rVV10", "starting_structure": "a calculated one from the Alexandria database"}, "ground_state": {"method": "r²SCAN+rVV10", "program": "dft", "energy_above_hull_meV_per_atom": 71, "band_gap_eV": 0.6, "band_gap_with_spin_orbit_eV": 0.56, "magnetic_order": "antiferromagnetic"}, "notes_on_the_results": {"notes": ["HSE06 with spin–orbit coupling isn't set up here for magnets. The change that the coupling makes in r²SCAN+rVV10 would leave a gap of 0.90 eV, but what it does to this partly filled shell there needn't hold in HSE06."]}, "run_times": {"this_property": ["HSE06 single point with band energies (16 atoms, 18 k-points, bands at 11 k-points, spin-polarised): 37 min on 16 vCPUs (Intel Xeon).", "HSE06 single point with band energies (16 atoms, 18 k-points, bands at 11 k-points, spin-polarised): 13 min on 32 vCPUs (Intel Xeon).", "PBEsol+U single point, 2 runs (16 atoms, 6 k-points, spin-polarised): 11 s to 4.8 min each on 4 vCPUs.", "PBEsol+U search for the lowest filling of the orbitals (16 atoms, 6 k-points, spin-polarised, light settings): 5.3 min on 4 vCPUs (AMD EPYC).", "Together these used 18 vCPU-hours."]}}